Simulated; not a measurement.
{"formula": "Zn3V9O16", "space_group": "C2", "property": "Bader charges", "method": {"name": "r²SCAN+U (U = 1 eV on V), with Bader's analysis of the density", "program": "our DFT code", "known_error": "In our tests on over 100 crystals, our DFT code's and VASP's mean charges of an element differed by 0.01 e in the median, and by about 0.3 e at most, in perchlorates, where our DFT code's match a calculation with all the electrons."}, "notes": ["Sites are numbered by element in the order of the structure's list, and are given only where an element's atoms differ by 0.05 e or more.", "A Bader charge is not an oxidation state: in a salt it's usually smaller, and in an alloy it also counts how the atoms share the space.", "Our own script averages the atoms' charges, and gives any maximum of the density on a bond between two like atoms of a non-metal or metalloid to those atoms.", "The remaining notes are on the crystal's structure and ground state.", "In our tests on oxides, the gap in r²SCAN with a U missed measured ones by 0.5 eV on average, and was about as often too wide as too narrow.", "r²SCAN+U can choose the wrong magnetic order, or give one to a crystal that really has none.", "With a U, an order of the d orbitals can distort a crystal far more than it really does."], "values": {"mean_charges_e": {"Zn": 1.34, "V": 1.89, "O": -1.31}, "charges_of_unlike_sites_e": {"V1": 1.91, "V2": 1.76, "V3": 1.91, "V4": 1.93, "V5": 1.93}, "mean_basin_volumes_Å3": {"Zn": 10.7, "V": 8.1, "O": 12.1}}, "structure": {"cell": {"a": 8.479, "b": 8.405, "c": 8.384, "beta": 90.53}, "sites": [["Zn", "2a", 0, 0, 0], ["Zn", "4c", 0.2451, 0.752, 0.7521], ["V", "2b", 0, 0.5093, 0.5], ["V", "4c", 0.1174, 0.1272, 0.62], ["V", "4c", 0.123, 0.3736, 0.8737], ["V", "4c", 0.1266, 0.6245, 0.1244], ["V", "4c", 0.1274, 0.8769, 0.3746], ["O", "4c", 0.1094, 0.613, 0.8805], ["O", "4c", 0.1142, 0.8808, 0.6099], ["O", "4c", 0.1209, 0.1128, 0.3777], ["O", "4c", 0.1206, 0.3862, 0.1115], ["O", "4c", 0.1267, 0.3749, 0.6329], ["O", "4c", 0.1326, 0.8621, 0.1366], ["O", "4c", 0.1368, 0.1357, 0.867], ["O", "4c", 0.1371, 0.6346, 0.3704]], "relaxed_in": "r²SCAN+U (U = 1 eV on V)", "starting_structure": "a guess, made by putting other elements into another crystal's structure, and relaxing or resizing it with learned potentials"}, "ground_state": {"method": "r²SCAN+U", "program": "our DFT code", "energy_above_hull_meV_per_atom": 6, "magnetic_order": "antiferromagnetic"}, "notes_on_the_results": {"notes": ["The remaining notes are on the crystal's structure and ground state.", "The crystal's relaxation began in space group P-4m2 with 28 atoms in the primitive cell, and didn't keep that symmetry."]}, "run_times": {"this_property": ["Our DFT code, r²SCAN+U single point with Bader charges (56 atoms, 80 k-points, spin-polarised): 11 min on 16 vCPUs (AMD EPYC)."]}}